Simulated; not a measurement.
{"formula": "Ga2O3", "crystal": "β-Ga2O3", "space_group": "C2/m", "property": "how much a point defect lowers the lattice thermal conductivity", "of": {"defect": "Fe between the atoms", "charge": 3, "unpaired_electrons": 5, "masses_amu": {"Fe": 55.8}, "1e20_per_cm3_as_percent_of_the_atoms": 0.11}, "series": ["Defects between the atoms in β-Ga2O3, at a charge of +3, as scatterers of heat", "Fe between the atoms in β-Ga2O3, at each charge, as a scatterer of heat", "Fe between the atoms in different crystals, at a charge of +3, as a scatterer of heat"], "method": {"programs": "VASP 6.6.1 for the forces, phono3py 4.13 for three-phonon scattering and the Boltzmann equation, FourPhonon 1.3 for four-phonon scattering, and our own scripts for the sum over the three lowest branches, isotope scattering (by Tamura's formula), relaxations, force constants and T-matrix", "steps": ["The defect's spin and starting structure were taken from a separate search of ours in VASP, among several structures.", "It was relaxed in r²SCAN in supercells of 90 and 160 sites, and from r²SCAN's structure in HSE06 and in PBEsol in 90, each at that method's own lattice constants, in a uniform background charge, with its spin held. Its distances and stretching constants are given for the large supercell in r²SCAN, and for the small one in the other two. ", "In each of those, force constants were calculated for the guest and its first neighbours, and for any far-moved or spin-bearing atoms and their neighbours, by moves of ±0.02 Å, with symmetry used for equivalent atoms. In r²SCAN's small supercell that was done for the nearest 23 atoms, out to about the second neighbours, and every method takes the outer ones' part from there. In r²SCAN's large supercell it was also done for 8 atoms at the ends of the bonds beyond those that the strain weakens most, and every method takes their part from there. HSE06 and PBEsol take the change from the small supercell to the large one from r²SCAN. Further out, to about 9 Å, the change in the force constants comes from the defect's strain and the pure crystal's third-order constants.", "Each phonon's rate of scattering is the T-matrix's, which holds to all orders for one defect in an endless crystal (after Mingo and others, 2010). It's averaged over the defect's orientations, multiplied by the concentration, and added to the phonon's other rates. A rate that is given for a frequency is a weighted mean over the phonons within about 12% of it, each scaled to it as the fourth power (or within about 20% and as the square, for the pure crystal's). So near a sharp resonance it can be far from the rate at that very frequency. Mass and bonds interfere, so their separate parts don't add up to the whole. A resonance here is a frequency at which one scattering channel's phase shift rises through an odd multiple of π/2, where that channel scatters as strongly as it can. It may be sharp or very broad, and is counted only if the shift goes on by at least 0.1π before it falls back. The shifts are found with the crystal's spectrum smoothed over about 0.2% of its highest frequency, so a resonance that needs a sharper feature of that spectrum, such as a flat band's edge, isn't counted. In 200 tests on coarser grids of frequencies and wavevectors, 96% gave the same result within 3%. In the others the lowest resonance moved by up to 60%, or was found on only one grid.", "The pure crystal was relaxed in each method, at 0 K and with no thermal expansion. HSE06's was relaxed in r²SCAN with the hybrid's change in the forces and stress added, as found in a supercell of 90 atoms.", "Its harmonic force constants come from moving each atom by ±0.02 Å, in r²SCAN in a supercell of 160 atoms. HSE06's and PBEsol's are those, plus the method's own difference from r²SCAN in 90 atoms. Each supercell has one k-point, away from Γ, and a cutoff of 420 eV. The dipoles' long-range part has VASP's Born charges in PBEsol, and the electronic permittivity in r²SCAN from our DFT code. It's multiplied by 1.05 in HSE06 and 0.91 in PBEsol, as fitted to their distant force constants.", "Its third- and fourth-order constants were fitted to the forces in small, randomly shaken supercells, in r²SCAN and in PBEsol. HSE06 has no fit of its own. It takes r²SCAN's, with the third order multiplied by 0.99, the ratio of the two methods' cubic forces in one shaken supercell.", "The conductivity is the lattice's alone, with three-phonon, four-phonon and natural isotope scattering, and is a mean over directions unless one is named. Relaxation times were summed over a mesh of 2,990 wavevectors, except in the three lowest branches, which our own script summed over 6,000 distinct ones that crowd towards Γ. There the three- and four-phonon rates are interpolated, with the three-phonon ones near Γ calculated on meshes two and four times as fine. For longer waves than were calculated, both are taken to fall as the square of the frequency. What the full solution of the Boltzmann equation adds to the relaxation times' result was taken from a mesh of 126 wavevectors, and the tunnelling between branches was added."], "known_error": "This method missed our pass mark against measurements at 300 K. For 11 impurities that give few free carriers, r²SCAN's added thermal resistivity is typically off by a factor of 1.6, either way, where the mark was 1.5. The worst three are off by 2.5 to 3, and the conductivity itself typically by 22%. Of 21 pairs of their samples that differ clearly, 15 are in the right order. A twelfth impurity gave no result. No oxide or interstitial is in that check. It's much worse for dopants that give free carriers. For five in Si, 3C-SiC and GaN, the measured added resistivity is typically four times r²SCAN's, and can be far more, probably because the carriers' own scattering is left out. So these values aren't those of a crystal with that many free carriers. The change in the force constants is cut off beyond the nearest atoms, in every method alike. Against r²SCAN's own forces for a frozen sound wave, on ten dopants, that put the bonds' part of the scattering off by about 10% in the middle of the acoustic band, and by a typical factor of 1.5 (2.7 at worst) at the lowest frequencies tested, either way. Against published calculations of 12 defects, r²SCAN's added resistivity is within 40% for nine. For three shallow dopants it's about two to four times smaller than theirs, which we haven't explained."}, "results": {"r²SCAN": {"mean_conductivity_at_300_K_without_free_carriers_W_per_m_K": {"pure": 19.0, "1e17 per cm³": 19.0, "1e18 per cm³": 18.9, "1e19 per cm³": 17.7, "1e20 per cm³": 12.4, "1e21 per cm³": 6.14}, "defects_per_cm3_that_lower_it_by": {"a tenth": 1.5e+19, "half": 2.5e+20}, "with_1e20_defects_per_cm3": {"fall_at_300_K_percent": 35, "added_thermal_resistivity_at_300_K_m_K_per_kW": 28, "conductivity_at_300_K_with_part_of_the_scattering_W_per_m_K": {"the change of the bonds alone, as if the guest had no mass": 12.6}, "other_conductivities_W_per_m_K": {"along a, at 300 K": {"pure": 14.1, "with_defects": 9.61}, "along b, at 300 K": {"pure": 24.5, "with_defects": 15.1}, "across a and b, at 300 K": {"pure": 18.6, "with_defects": 12.5}, "at 200 K": {"pure": 32.5, "with_defects": 17.7}, "at 400 K": {"pure": 13.6, "with_defects": 9.76}, "at 600 K": {"pure": 8.71, "with_defects": 6.96}, "with boundaries that limit free paths to 20 nm, at 300 K": {"pure": 6.17, "with_defects": 4.42}, "with boundaries that limit free paths to 100 nm, at 300 K": {"pure": 10.2, "with_defects": 6.35}, "with boundaries that limit free paths to 1000 nm, at 300 K": {"pure": 15.0, "with_defects": 9.01}}, "below_which_half_of_the_heat_is_carried_by_relaxation_times_at_300_K": {"frequency_THz": {"pure": 2.3}, "free_path_nm": {"pure": 79}}, "mean_scattering_rates_of_phonons_at_300_K_per_ns": {"1 THz": {"in_the_pure_crystal": 16}, "1.5 THz": {"in_the_pure_crystal": 36}, "2 THz": {"in_the_pure_crystal": 63}, "3 THz": {"in_the_pure_crystal": 130}, "6 THz": {"in_the_pure_crystal": 320}}}, "lowest_resonance": {"frequency_THz": 2.2}, "the_guest's_neighbours": [{"to": "2 O", "distance_Å": 1.85, "stretching_constant_eV_per_Å2": 13.9}, {"to": "1 O", "distance_Å": 1.95, "stretching_constant_eV_per_Å2": 7.6}, {"to": "1 O", "distance_Å": 2.08, "stretching_constant_eV_per_Å2": 2.3}, {"to": "2 O", "distance_Å": 2.3, "stretching_constant_eV_per_Å2": -0.6}], "principal_stiffnesses_against_moving_that_atom_alone_eV_per_Å2": {"Fe": [16.3, 19.6, 24.8]}}, "HSE06": {"mean_conductivity_at_300_K_without_free_carriers_W_per_m_K": {"pure": 16.4, "1e17 per cm³": 16.4, "1e18 per cm³": 16.3, "1e19 per cm³": 15.3, "1e20 per cm³": 10.9, "1e21 per cm³": 5.34}, "defects_per_cm3_that_lower_it_by": {"a tenth": 1.6e+19, "half": 2.6e+20}, "with_1e20_defects_per_cm3": {"fall_at_300_K_percent": 34, "added_thermal_resistivity_at_300_K_m_K_per_kW": 31, "conductivity_at_300_K_with_part_of_the_scattering_W_per_m_K": {"the change of the bonds alone, as if the guest had no mass": 11.0}, "other_conductivities_W_per_m_K": {"along a, at 300 K": {"pure": 12.1, "with_defects": 8.41}, "along b, at 300 K": {"pure": 20.9, "with_defects": 13.2}, "across a and b, at 300 K": {"pure": 16.3, "with_defects": 11.0}, "at 200 K": {"pure": 27.7, "with_defects": 15.3}, "at 400 K": {"pure": 11.8, "with_defects": 8.6}, "at 600 K": {"pure": 7.61, "with_defects": 6.19}, "with boundaries that limit free paths to 20 nm, at 300 K": {"pure": 5.65, "with_defects": 4.15}, "with boundaries that limit free paths to 100 nm, at 300 K": {"pure": 9.04, "with_defects": 5.83}, "with boundaries that limit free paths to 1000 nm, at 300 K": {"pure": 13.1, "with_defects": 8.04}}, "below_which_half_of_the_heat_is_carried_by_relaxation_times_at_300_K": {"frequency_THz": {"pure": 2.2}, "free_path_nm": {"pure": 74}}, "mean_scattering_rates_of_phonons_at_300_K_per_ns": {"2 THz": {"in_the_pure_crystal": 82}, "4 THz": {"in_the_pure_crystal": 280}, "6 THz": {"in_the_pure_crystal": 380}}}, "lowest_resonance": {"frequency_THz": 2.0}, "the_guest's_neighbours": [{"to": "2 O", "distance_Å": 1.85, "stretching_constant_eV_per_Å2": 13.5}, {"to": "1 O", "distance_Å": 1.94, "stretching_constant_eV_per_Å2": 8.1}, {"to": "1 O", "distance_Å": 2.08, "stretching_constant_eV_per_Å2": 2.2}, {"to": "2 O", "distance_Å": 2.28, "stretching_constant_eV_per_Å2": -0.8}], "principal_stiffnesses_against_moving_that_atom_alone_eV_per_Å2": {"Fe": [17.1, 20.4, 25.2]}}, "PBEsol": {"mean_conductivity_at_300_K_without_free_carriers_W_per_m_K": {"pure": 17.2, "1e17 per cm³": 17.2, "1e18 per cm³": 17.1, "1e19 per cm³": 16.0, "1e20 per cm³": 11.2, "1e21 per cm³": 5.49}, "defects_per_cm3_that_lower_it_by": {"a tenth": 1.5e+19, "half": 2.5e+20}, "with_1e20_defects_per_cm3": {"fall_at_300_K_percent": 35, "added_thermal_resistivity_at_300_K_m_K_per_kW": 31, "conductivity_at_300_K_with_part_of_the_scattering_W_per_m_K": {"the change of the bonds alone, as if the guest had no mass": 11.4}, "other_conductivities_W_per_m_K": {"along a, at 300 K": {"pure": 12.5, "with_defects": 8.44}, "along b, at 300 K": {"pure": 22.4, "with_defects": 13.9}, "across a and b, at 300 K": {"pure": 16.8, "with_defects": 11.2}, "at 200 K": {"pure": 29.1, "with_defects": 15.8}, "at 400 K": {"pure": 12.3, "with_defects": 8.86}, "at 600 K": {"pure": 7.93, "with_defects": 6.35}, "with boundaries that limit free paths to 20 nm, at 300 K": {"pure": 5.83, "with_defects": 4.22}, "with boundaries that limit free paths to 100 nm, at 300 K": {"pure": 9.48, "with_defects": 5.98}, "with boundaries that limit free paths to 1000 nm, at 300 K": {"pure": 13.8, "with_defects": 8.32}}, "below_which_half_of_the_heat_is_carried_by_relaxation_times_at_300_K": {"frequency_THz": {"pure": 2.2}, "free_path_nm": {"pure": 72}}, "mean_scattering_rates_of_phonons_at_300_K_per_ns": {"1 THz": {"in_the_pure_crystal": 18}, "1.5 THz": {"in_the_pure_crystal": 40}, "2 THz": {"in_the_pure_crystal": 70}, "6 THz": {"in_the_pure_crystal": 350}}}, "lowest_resonance": {"frequency_THz": 1.9}, "the_guest's_neighbours": [{"to": "2 O", "distance_Å": 1.85, "stretching_constant_eV_per_Å2": 13.1}, {"to": "1 O", "distance_Å": 1.94, "stretching_constant_eV_per_Å2": 7.5}, {"to": "1 O", "distance_Å": 2.1, "stretching_constant_eV_per_Å2": 2.0}, {"to": "2 O", "distance_Å": 2.32, "stretching_constant_eV_per_Å2": -0.5}], "principal_stiffnesses_against_moving_that_atom_alone_eV_per_Å2": {"Fe": [14.2, 17.7, 23.8]}}}, "structure": {"host": {"cell_in_Å": {"r²SCAN": {"a": 12.276, "b": 3.047, "c": 5.822, "β": 103.8}, "HSE06": {"a": 12.285, "b": 3.042, "c": 5.807, "β": 103.736}, "PBEsol": {"a": 12.273, "b": 3.049, "c": 5.811, "β": 103.733}}, "sites_in_r²SCAN": [["Ga", "4i", 0.0907, 0.0, 0.295], ["Ga", "4i", 0.3412, 0.0, 0.1853], ["O", "4i", 0.1647, 0.0, 0.6094], ["O", "4i", 0.1733, 0.0, 0.0629], ["O", "4i", 0.4963, 0.0, 0.7561]], "starting_structure": "a measured one from the Crystallography Open Database"}, "the_guest's_place_in_r²SCAN_as_fractions_of_the_cell": [0.492, 0.501, 0.913], "nearby_atoms_in_r²SCAN_in_Å_from_the_guest_with_x_along_a_and_y_in_the_plane_of_a_and_b": [["Fe", 0.0, 0.0, 0.0], ["O", 0.37, -1.55, -0.93], ["O", 0.37, 1.55, -0.93], ["O", -1.94, 0.0, 0.12], ["O", 1.91, 0.0, 0.83], ["O", -0.25, -1.42, 1.79], ["O", -0.25, 1.42, 1.79], ["Ga", 0.84, 0.0, 2.41], ["Ga", -2.27, 0.0, -1.72], ["Ga", 2.3, -1.6, -0.67], ["Ga", 2.3, 1.6, -0.67], ["O", 2.59, 0.0, -1.72], ["Ga", -2.23, -1.55, 1.58], ["Ga", -2.24, 1.54, 1.58], ["O", -1.11, 0.0, -3.03], ["Ga", -0.7, -3.04, -1.19], ["Ga", -0.7, 3.04, -1.19]]}, "notes": {"on all the methods": ["These values are for this defect alone, spread at random, with no clusters or precipitates. The higher concentrations may be far more than the crystal can dissolve.", "A charged defect comes with free carriers or with other defects that balance its charge, and their own scattering is left out, as is any heat that carriers conduct. For a shallow dopant, the free carriers can scatter more than the dopant does.", "The charge's pull on the ions is included only within the supercell. In 16 tests in r²SCAN, carrying it on to 11 Å by Coulomb's law typically raised the added resistivity by about 10% (from −4 to +21%), so it's probably a little low here, unless other charges screen that pull. The rates at the lowest frequencies typically rose by half, and at most nearly threefold, while some others fell. In 56 more tests it moved the lowest resonance by over 10% in about a tenth, and at most by a factor of two.", "Scattering by the defect's spin, or by its hopping between equivalent distortions, is left out.", "Spin–orbit coupling is left out.", "In r²SCAN, the added resistivity at 1e20 per cm³ changes by 3.9% without the finest mesh of wavevectors, by relaxation times, and by 4.1% if the second neighbours' own force constants come from the strain alone.", "One of the pure crystal's shear moduli can be found from its long waves in two ways, which elasticity requires to agree. As speeds of sound, they differ by 8% in r²SCAN, probably from errors in the supercell's most distant force constants. ", "The pure crystal's own force constants and scattering rates were calculated once beforehand, in 1,291 core-hours, which the runs below leave out.", "VASP prints its BRMIX warning once in a charged cell's first, rough run, since that starts from neutral atoms' density. That one is harmless."], "on r²SCAN": ["One distortion of the atoms around the defect is nearly unstable, with 5% of its stiffness in the pure crystal. Small errors in the force constants then matter much, so these values are rough."], "on HSE06": ["One distortion of the atoms around the defect is nearly unstable, with 4.6% of its stiffness in the pure crystal. Small errors in the force constants then matter much, so these values are rough."], "on PBEsol": ["One distortion of the atoms around the defect is nearly unstable, with 4.5% of its stiffness in the pure crystal. Small errors in the force constants then matter much, so these values are rough."]}, "run_times": ["r²SCAN relaxation in VASP, 5 runs (91 to 161 atoms): 1,404 to 5,363 s each on 32 vCPUs (AMD EPYC, Intel Xeon).", "r²SCAN force constants in VASP, 24 runs (91 to 161 atoms): 1,849 to 8,547 s each on 32 vCPUs (AMD EPYC, Intel Xeon).", "the change in the force constants, and the supercell's stability, 5 runs: 1 to 2 s each on 4 vCPUs (AMD EPYC, Intel Xeon).", "the T-matrix, and the Boltzmann equation in phono3py, 3 runs: 130 to 222 s each on 16 vCPUs (AMD EPYC, Intel Xeon).", "the scattering's phase shifts, for any resonances, 3 runs: 86 to 120 s each on 16 vCPUs (AMD EPYC, Intel Xeon).", "HSE06 relaxation in VASP, 3 runs (91 atoms): 2,154 to 4,202 s each on 32 vCPUs (AMD EPYC).", "HSE06 single point, with the orbitals' phases, in VASP (91 atoms): 1,360 s on 32 vCPUs (AMD EPYC).", "HSE06 force constants in VASP, 12 runs (91 atoms): 5,023 to 8,279 s each on 32 vCPUs (AMD EPYC, Intel Xeon).", "PBEsol relaxation in VASP (91 atoms): 1,613 s on 16 vCPUs (AMD EPYC).", "PBEsol force constants in VASP, 4 runs (91 atoms): 3,396 to 4,123 s each on 16 vCPUs (AMD EPYC)."]}